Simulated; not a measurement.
{"formula": "Rb2Ca2Si3O9", "space_group": "Pc", "property": "spin–orbit splittings at the band edges", "method": {"name": "r²SCAN with spin–orbit coupling", "program": "dft", "known_error": "In our tests on 11 semiconductors with no atom heavier than tellurium, r²SCAN's split-off energies were typically 5% under the measured ones (in Carrier and Wei, arXiv:cond-mat/0403409), while its gaps are usually too narrow, and its spin splittings have had only one test against measurement (Sakano et al., arXiv:1205.3005)."}, "notes": ["The bands, and so the gap, were made self-consistent with spin–orbit coupling, with no atom moved.", "Coordinates of k are in the reciprocal axes of the conventional cell.", "The remaining notes are on the crystal's structure and ground state.", "The gap in r²SCAN is typically 20 to 30% too narrow, by our tests."], "values": {"r²SCAN_gap_without_the_coupling_eV": 4.77, "r²SCAN_gap_with_the_coupling_eV": 4.77, "valence_top_at": "near k = (0.08, 0.5, 0.33)", "conduction_bottom_at": "Γ", "valence_spin_splitting_meV": 2, "conduction_spin_splitting_meV": 0, "conduction_spin_splitting_coefficient_α_eV_Å": "under 0.05"}, "structure": {"cell": {"a": 6.605, "b": 7.408, "c": 12.115, "beta": 119.18}, "sites": [["Rb", "2a", 0, 0.0904, 0], ["Rb", "2a", 0.3882, 0.1597, 0.374], ["Ca", "2a", 0.4342, 0.3338, 0.6873], ["Ca", "2a", 0.9028, 0.4349, 0.4184], ["Si", "2a", 0.4357, 0.3625, 0.9572], ["Si", "2a", 0.6758, 0.0848, 0.1804], ["Si", "2a", 0.9907, 0.2433, 0.7246], ["O", "2a", 0.0368, 0.3232, 0.6161], ["O", "2a", 0.2493, 0.2144, 0.8533], ["O", "2a", 0.3017, 0.4933, 0.0067], ["O", "2a", 0.4525, 0.042, 0.6368], ["O", "2a", 0.5515, 0.4653, 0.8849], ["O", "2a", 0.6315, 0.2338, 0.0686], ["O", "2a", 0.7667, 0.1794, 0.3153], ["O", "2a", 0.8277, 0.3532, 0.7642], ["O", "2a", 0.896, 0.0334, 0.6861]], "relaxed_in": "r²SCAN", "starting_structure": "a calculated one from the Materials Project"}, "ground_state": {"method": "r²SCAN", "program": "dft", "energy_above_hull_meV_per_atom": 0, "magnetic_order": "none"}, "notes_on_the_results": {"notes": ["Without the coupling, neither edge is a threefold level that lies clear of the other bands, so no split-off energy is given.", "Spins at the valence edge: the band's two branches lie 2.5 meV apart. The edge lies 0.096 Å⁻¹ from the zone-boundary point k = (0, 0.5, 0.5), where time reversal makes them meet, and 6.8 meV higher than the band there. That is more than the splitting, so the edge has been moved by something else, and no linear coefficient describes it. Close to that point the band's branches part by 2αk, with α of 0.12 eV Å roughly along [3 0 −1] and next to nothing across it, which doesn't count as the edge's.", "Spins at the conduction edge: the band's two branches lie within 1 meV of each other. Near Γ they have no splitting that is linear in k, or one with a coefficient under 0.05 eV Å. The fit gives about 0.005, which is too small to be resolved here."]}, "run_times": {"this_property": ["r²SCAN+SOC single point with band energies (32 atoms, 24 k-points, with a search for the band edges over many further k-points): 2.6 min on 16 vCPUs (AMD EPYC)."]}}